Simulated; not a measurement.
{"formula": "K2MgZr2Se6", "space_group": "C2/m", "property": "Bader charges", "method": {"name": "r²SCAN+rVV10, with Bader's analysis of the density", "program": "our DFT code", "known_error": "In our tests on over 100 crystals, our DFT code's and VASP's mean charges of an element differed by 0.01 e in the median, and by about 0.3 e at most, in perchlorates, where our DFT code's match a calculation with all the electrons."}, "notes": ["A Bader charge is not an oxidation state: in a salt it's usually smaller, and in an alloy it also counts how the atoms share the space.", "Our own script averages the atoms' charges, and gives any maximum of the density on a bond between two like atoms of a non-metal or metalloid to those atoms.", "The remaining notes are on the crystal's structure and ground state.", "The gap in r²SCAN+rVV10 is typically 20 to 30% too narrow, by our tests."], "structure": {"cell": {"a": 6.744, "b": 11.696, "c": 8.02, "beta": 106.05}, "sites": [["K", "4g", 0, 0.1647, 0], ["Mg", "2c", 0, 0, 0.5], ["Zr", "4h", 0, 0.333, 0.5], ["Se", "4i", 0.2765, 0, 0.3022], ["Se", "8j", 0.2348, 0.1687, 0.6973]], "relaxed_in": "r²SCAN+rVV10", "starting_structure": "a calculated one from the Alexandria database"}, "values": {"mean_charges_e": {"K": 0.81, "Mg": 1.69, "Zr": 2.09, "Se": -1.25}, "mean_basin_volumes_Å3": {"K": 21.8, "Mg": 6.1, "Zr": 13.4, "Se": 36.9}}, "ground_state": {"method": "r²SCAN+rVV10", "program": "our DFT code", "energy_above_hull_meV_per_atom": 0, "magnetic_order": "none"}, "notes_on_the_results": {"notes": ["The basins leave out 2% of the cell, where the density is under 0.001 electrons per bohr³."]}, "run_times": {"this_property": ["Our DFT code, r²SCAN+rVV10 single point with Bader charges (11 atoms, 180 k-points): 22 s on 16 vCPUs (Intel Xeon)."]}}